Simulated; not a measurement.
{"formula": "BaPdBi2", "space_group": "Cmmm", "property": "optical response and colour of a metal", "method": {"name": "r²SCAN+rVV10", "program": "dft", "known_error": "In our tests on 21 metals, its reflectance near 633 nm missed the measured one by 4 percentage points in the median, but by 19 to 28 in copper, TiN and AuAl₂, and in an earlier test by 38 in VN."}, "notes": ["The spectrum is that of independent particles, without local fields or spin–orbit coupling. The free electrons' damping isn't calculated, but taken as 0.1 eV. The transitions between bands are smeared by 0.1 eV, and their lifetimes, which would smooth peaks and dips, are left out.", "A reflectance is a flat surface's at normal incidence, and the colour is that of its mirror reflection in daylight. They and ε are means over polarisations. The film is free-standing and has that mean ε, and the sunlight is AM1.5G. The sphere is far smaller than the wavelength, and a value for a range is a mean over photon energy. The dip is the lowest clear local minimum from 390 to 750 nm, and its place is only rough.", "The lowest plasmon is taken as the first energy at which ε₁ rises through zero with an ε₂ under 2, or under 5 if that zero is sharp. The strongest peak of energy loss can lie far higher. Over 8 eV ε₁ often grazes zero, so the plasmon can be many eV wide, and another zero could have counted. Its energy hasn't been tested against measurement."], "values": {"unscreened_plasma_energy_of_free_electrons_eV": 2.54, "polarisation_of_plasmon_and_onset": "none, as they are those of the mean ε", "lowest_plasmon_eV": 10.18, "interband_onset_eV": null, "reflectance_percent": {"450 nm": 42, "550 nm": 46, "633 nm": 52, "650 nm": 52}, "permittivity_at_633_nm": {"ε1": -0.73, "ε2": 16}, "dip_in_reflectance": {"wavelength_nm": 390, "reflectance_percent": 35}, "interband_ε2": {"0.5 eV": 32, "0.75 eV": 35, "1 eV": 42, "1.25 eV": 25, "1.5 eV": 18, "2 eV": 15, "3 eV": 9.1, "5 eV": 8.9}, "plasmonic_quality_−ε1/ε2_at_633_nm": 0.05, "colour_CIELAB": {"L*": 74, "a*": 2, "b*": 6, "C*": 6}, "sunlight_absorbed_by_an_opaque_piece_percent": 48, "daylight_through_a_10_nm_film_percent": 34, "width_of_hyperbolic_range_eV": 0.0, "absorption_of_a_small_sphere_in_water_um2_per_um3": {"400 to 700 nm": 20, "700 to 1350 nm": 6.1}, "mean_interband_ε2_from_800_to_2500_nm": 31}, "structure": {"cell": {"a": 6.239, "b": 8.741, "c": 4.485}, "sites": [["Ba", "2a", 0, 0, 0], ["Pd", "2b", 0.5, 0, 0], ["Bi", "4j", 0, 0.311, 0.5]], "relaxed_in": "r²SCAN+rVV10", "starting_structure": "a calculated one from the Alexandria database"}, "ground_state": {"method": "r²SCAN+rVV10", "program": "dft", "energy_above_hull_meV_per_atom": 49, "magnetic_order": "none"}, "notes_on_the_results": {"notes": ["The free electrons' plasma energy is 2.54 eV (2.6 along a, 2.5 along b and 2.5 along c). The mean ε₁ first rises through zero at 0.37 eV, but with an ε₂ of 44 that is too damped to count as a plasmon. The lowest zero that is sharp, or has little loss, is the plasmon at 10.18 eV.", "Up to 8 eV, the mean ε₂ of the transitions between bands has local peaks of 46 at 0.9 eV and 12 at 3.8 eV. It is already over 1 at 0.3 eV, the lowest energy that is looked at, so no onset is given. A clear window, in which it stays under 1 just above the plasmon, is looked for only where the plasmon lies under 5 eV.", "At 633 nm, by axis, ε is −3.7 + 15i along a, 5.5 + 15i along b and −4.1 + 17i along c. Depending on the polarisation, it reflects 54% along a, 44% along b and 56% along c, a contrast of 12 points.", "The absorption of a small sphere of it in water has no strong, clear peak between 0.5 and 5 eV, but rises to 61 μm² per μm³ by 5 eV. The sphere's plasmon needs ε₁ near −3.5 and a small ε₂.", "From 1.24 eV to 2.96 eV, ε₁ is negative for one polarisation and positive for another, and that is the widest of several such stretches. But to count as hyperbolic it has to be larger in size than ε₂ in both, and no such range is 0.05 eV wide. Within that stretch it comes nearest at 1.42 eV, where ε is −8.4 + 20i along a, 5.3 + 13i along b and −0.63 + 25i along c.", "The remaining notes are on the crystal's structure and ground state.", "The crystal lies 49 meV per atom above another structure of this formula, one built by analogy with a form of BaPdSb₂, in space group Cmcm."]}, "run_times": {"this_property": ["r²SCAN+rVV10 single point with independent-particle optics (4 atoms, 490 k-points, 245-point k-mesh for the optics, 74 bands, k·p interpolation between the k-points): 1.7 min on 4 vCPUs (Intel Xeon)."]}}